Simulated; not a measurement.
{"formula": "BaBiO3", "space_group": "Pm-3m", "property": "surface energy and work function", "of": {"face": "(2 1 0)", "terminations": ["BaO, with BiO2 at 0.98 Å beneath it as cut", "BiO2, with BaO at 0.98 Å beneath it as cut"]}, "method": {"name": "r²SCAN on a slab", "program": "dft", "known_error": "In our r²SCAN tests, work functions were 0.2 eV too low on average and up to 0.7 (37 faces of 16 crystals), and five elements' mean surface energies within 21% of measurement; compounds' are untested."}, "notes": ["The surface stress is rough: in our test on one face of a metal, it went from 0.8 to 1.9 N/m with the mesh and the thickness.", "The cut breaks 23.4 Ba–O (3.09 Å) and 7.0 Bi–O (2.18 Å) bonds per nm², for the two new faces together.", "The slab's two sides differ, so its energy and stress are their means, and any pair of numbers is in the order of the terminations.", "The slab is bare and stoichiometric. A learned potential (PET-OMat) chose its cut and starting positions, from which r²SCAN relaxed it, with its middle held. A reconstruction may have been missed, and no other thickness was tried.", "The values leave out spin–orbit coupling."], "caution": "The crystal's structure or ground state is in some doubt; see the notes after the results.", "values": {"mean_surface_energy_J_per_m2": 0.64, "work_function_eV": [3.26, 4.33], "mean_tensile_surface_stress_averaged_over_directions_N_per_m": 1.2, "outer_atoms_move_out_from_slab_middle_A": [{"Ba": -0.6, "O": -0.61}, {"Bi": -0.14, "O": -0.45}]}, "structure": {"cell": {"a": 4.369}, "sites": [["Ba", "1a", 0, 0, 0], ["Bi", "1b", 0.5, 0.5, 0.5], ["O", "3c", 0, 0.5, 0.5]], "relaxed_in": "r²SCAN", "starting_structure": "a calculated one from the Materials Project", "slab": {"atoms": 30, "thickness_A": 11.7, "surface_cell": {"a": 4.37, "b": 9.77, "gamma": 90.0}}}, "ground_state": {"method": "r²SCAN", "program": "dft", "energy_above_hull_meV_per_atom": 27, "magnetic_order": "none"}, "notes_on_the_results": {"notes": ["Another cut of this face gives 0.58 J/m², as the mean of its two sides.", "Another cut of this face gives 0.58 J/m².", "The remaining notes are on the crystal's structure and ground state.", "The crystal lies 27 meV per atom above another structure of this formula, a measured one (COD 2100570) in space group C2/m.", "By the formula's charges, its Bi has a partly filled s shell, so in the real crystal those ions may split into two valences and open a gap. In our tests BaBiO₃, SrBiO₃ and BiO₂ were metals with one Bi site, but had gaps in lower forms with two."]}, "run_times": {"this_property": ["The learned potential PET-OMat, first guess at the structure, which DFT may not use (5 atoms): 8 s on 4 vCPUs (AMD EPYC).", "The learned potential PET-OMat, screening and relaxations of candidate slabs, 3 runs (at most 112 atoms): from 52 s (1 face) to 3.9 min (7 faces) on 16 vCPUs, summing to 6.0 min.", "r²SCAN relaxation in a fixed cell (25 atoms, 54 k-points, cell with vacuum, 6 steps): 4.0 min on 4 vCPUs (Intel Xeon Platinum 8488C).", "r²SCAN relaxation in a fixed cell, 5 runs (cell with vacuum): from 19 s (20 atoms, 81 k-points, 5 steps) to 2.7 min (60 atoms, 20 k-points, 6 steps) on 16 vCPUs (AMD EPYC), summing to 8.7 min.", "r²SCAN single point, 7 runs: from 17 s (20 atoms, 169 k-points, cell with vacuum) to 1.9 min (60 atoms, 42 k-points, cell with vacuum) on 16 vCPUs (AMD EPYC), summing to 8.1 min.", "r²SCAN single point, 4 runs: from 16 s (5 atoms, 2,535 k-points) to 40 s (5 atoms, 2,457 k-points) on 4 vCPUs, summing to 2.2 min.", "Together these used 6.5 vCPU-hours.", "These runs were for 6 cuts of its faces together."]}}